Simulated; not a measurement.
{"material": "amorphous SiO₂/largely crystalline HfO₂ with an oxide layer of 75% Dy and 25% Na", "family": "dipole layers between amorphous silica and largely crystalline hafnia", "design": {"dopant": "Na", "codopant": "Dy", "share": 75}, "added_cations_1e14_per_cm2": {"Dy": 5.44, "Na": 1.81}, "method": "Learned potentials made this structure. NEP89 quenched the two films, and PET-MAD relaxed them, and then, with every mass set to 25 u, melted the middle of the stack at 5000 K, held it at 3200 K for 4.5 ps, cooled it to 1400 K in 9 ps and then to 100 K, and relaxed it. r²SCAN in our DFT code at 500 eV (PAW, Γ point, dipole correction) then relaxed it for up to 12 steps, towards 0.12 eV/Å. Atoms tagged 0 stayed where the potentials put them, and those tagged 2 moved as one body. The undoped stacks' and crystalline oxides' values were calculated beforehand in our DFT code, with the same PAW files. A threshold shift is the vacuum step of a blank, which is the same stack with a layer of HfO₂, less this stack's. The learned potential is poor for open 4f shells, so it melted Y in place of Dy, and only the DFT relaxation tells the two apart. There Dy is trivalent, with its 4f electrons held in the core, so their levels are left out of the gap.", "check_against_measurements": "This method missed its check: for six elements, differences between mean shifts were 0.32 V off, where 0.25 was allowed and predicting no change gives 0.44. That supports a large change's direction, and not its size. The other quantities are unchecked. Measured with Dy alone, in other stacks: about −0.25 V from a 1 nm cap, of which an unknown share reached the interface (Van Elshocht et al., Journal of Vacuum Science and Technology B 27, 209, 2009). No measured shift was compared for Na.", "limits": "There is no silicon channel, gate metal or fixed charge, and the layer was put at the interface by hand. The potentials have no explicit long-range electrostatics. PET-MAD's energies favour large dipoles more than r²SCAN's do, so it probably exaggerates differences between layers. The slab's free faces can set its gap. The melt's height is fixed by an assumed volume for each oxide, which the added thickness mostly repeats.", "note": "This is one small glass. Its step scatters from glass to glass by 0.6 to 1.2 V, depending on the layer, so only the mean of many is a prediction. A state's shares are as our DFT code divides it among the atoms, and another division would give other shares.", "caution": "Some of these results are doubtful; see the notes after them.", "zero_of_the_shifts": "The blank only adds HfO₂ to HfO₂, which should shift nothing, yet its vacuum step lies 0.26 ± 0.05 V from that of the stack with no layer, for an unknown cause. So the zero of these shifts is unsure by about that much, and those from the blank were mostly more negative than the measured ones.", "threshold_shift_of_all_cells_V": {"mean": -0.84, "standard_error": 0.089, "cells": 127, "mean_from_the_stack_with_no_layer": -0.579}, "r2SCAN": {"vacuum_step_hafnia_less_silica_eV": -0.766, "slab_gap_eV": 4.279, "highest_filled_state_shares": {"Si": 0.0, "O": 0.95, "Hf": 0.05, "Dy": 0.0, "Na": 0.0}, "lowest_empty_state_shares": {"Si": 0.02, "O": 0.53, "Hf": 0.36, "Dy": 0.08, "Na": 0.02}, "threshold_shift_V": -1.636, "largest_force_left_eV_per_angstrom": 0.118, "dopants": {"Dy": {"effective_coordination_number": 4.87, "oxygen_bond_angstrom": 2.223, "share_of_its_oxygens_on_Si": 0.67, "share_of_its_oxygens_on_Hf": 0.38}, "Na": {"effective_coordination_number": 3.69, "oxygen_bond_angstrom": 2.31, "share_of_its_oxygens_on_Si": 0.62, "share_of_its_oxygens_on_Hf": 0.38}}, "Si_O_Si_bridges": 40, "oxygens_on_one_Si": 16, "O_O_bonds": 0}, "structure_from_the_learned_potentials": {"cell_angstrom": [10.5, 10.5, 29.0], "elements": "Si O O O O O Si Si Si O O Si O O O O Si O Si O O Si Si O O O Si O O Si O O Si Si O Si O Si O O Si Si Si O O O O O Si O O O O O O O O O Si O O O Si O Si O Si O O O Si O Hf Hf Hf O O O O O O O O O O O O Hf Hf Hf O O Hf Hf Hf O Hf Hf O Hf Hf O O O O O Hf O O O Hf Hf O Hf O O O Hf O Hf O O O O O O O O Hf O O O O O O Hf Hf Hf O Hf O O O O Dy O Dy O Dy O O Dy O O O O O Dy Na Dy O Na", "tags": "111000101110100101011000000101000111100011001001010100101011011010010101222211222112211111121122212121211122111121112212211112222212212122211122111111111111111111", "positions_angstrom": [[9.714, 6.44, 11.11], [8.958, 5.594, 9.929], [5.34, 9.563, 10.221], [1.648, 9.165, 5.636], [3.771, 7.743, 5.258], [7.476, 1.032, 5.899], [8.051, 3.991, 16.045], [8.667, 5.42, 8.312], [7.66, 6.046, 13.68], [5.502, 5.686, 16.3], [7.142, 3.574, 10.425], [5.131, 8.196, 6.045], [10.186, 1.725, 13.074], [7.151, 5.95, 8.192], [3.136, 3.356, 7.201], [4.49, 0.275, 13.999], [9.757, 3.975, 6.29], [9.746, 8.044, 10.834], [4.71, 3.02, 7.173], [4.823, 2.418, 11.247], [1.854, 4.368, 9.347], [0.182, 9.459, 6.252], [2.316, 7.725, 5.954], [6.136, 0.165, 7.921], [9.752, 8.157, 5.915], [8.655, 4.036, 7.478], [6.038, 0.501, 6.362], [1.126, 3.231, 11.539], [9.465, 2.635, 5.484], [1.807, 4.632, 10.968], [4.958, 1.707, 6.235], [1.26, 6.576, 5.535], [10.224, 6.617, 6.1], [4.317, 8.593, 11.036], [7.431, 7.444, 14.402], [5.92, 2.588, 10.109], [9.0, 6.17, 12.592], [5.891, 5.716, 7.203], [1.317, 1.88, 8.503], [0.708, 3.971, 7.007], [6.54, 10.234, 9.415], [2.718, 8.012, 14.914], [0.189, 0.71, 8.662], [9.818, 6.382, 7.671], [2.19, 9.476, 14.363], [0.458, 9.828, 7.828], [9.933, 0.17, 5.536], [6.853, 1.178, 10.103], [9.016, 1.282, 6.252], [3.17, 5.048, 11.627], [6.062, 6.858, 6.029], [10.191, 0.26, 10.14], [9.345, 1.273, 7.873], [4.539, 5.926, 8.095], [3.476, 7.788, 9.867], [2.402, 7.455, 7.564], [3.31, 9.557, 11.921], [9.585, 5.311, 5.362], [1.113, 2.472, 12.992], [4.33, 3.846, 14.212], [4.741, 8.423, 7.616], [2.31, 1.34, 13.098], [3.057, 10.39, 13.307], [5.104, 2.772, 8.718], [9.098, 9.537, 10.699], [5.697, 9.625, 5.539], [1.774, 3.389, 8.072], [0.691, 5.825, 11.302], [5.662, 4.224, 6.604], [7.163, 10.035, 15.004], [3.788, 7.325, 8.371], [7.93, 9.389, 9.537], [4.402, 4.548, 23.302], [7.903, 9.8, 23.32], [6.152, 1.883, 22.205], [7.902, 0.768, 21.928], [4.708, 2.896, 17.931], [7.455, 2.112, 13.122], [6.154, 8.506, 23.69], [4.404, 3.295, 21.717], [7.906, 8.549, 21.735], [0.458, 5.37, 16.712], [2.869, 4.436, 16.466], [6.15, 5.695, 23.735], [6.149, 0.449, 23.741], [1.21, 7.0, 18.768], [9.817, 4.455, 19.363], [6.259, 6.399, 18.069], [5.388, 9.456, 15.574], [8.304, 8.486, 15.95], [7.342, 10.293, 18.745], [4.402, 0.767, 21.92], [9.948, 6.216, 18.386], [8.103, 8.618, 19.662], [4.402, 9.802, 23.317], [0.902, 0.769, 21.921], [0.902, 4.549, 23.308], [0.972, 3.011, 19.66], [4.405, 8.547, 21.734], [4.797, 3.947, 16.106], [7.901, 4.547, 23.306], [9.437, 7.128, 20.142], [2.652, 0.452, 23.738], [1.141, 3.61, 14.156], [4.933, 0.254, 16.976], [2.591, 7.747, 16.496], [2.654, 7.138, 22.214], [9.649, 3.256, 23.681], [0.623, 1.896, 17.972], [2.261, 4.442, 19.087], [4.285, 3.861, 19.621], [9.35, 0.773, 18.24], [9.655, 8.508, 23.691], [7.958, 3.566, 19.588], [6.441, 7.439, 19.834], [6.034, 2.137, 20.092], [7.903, 6.023, 21.922], [9.652, 1.886, 22.209], [6.261, 8.163, 16.854], [9.654, 7.139, 22.216], [2.654, 5.696, 23.735], [9.969, 7.698, 15.343], [8.438, 7.519, 17.837], [7.984, 4.899, 17.449], [2.754, 2.19, 20.119], [2.654, 3.256, 23.673], [0.898, 3.296, 21.724], [9.654, 0.451, 23.742], [2.652, 1.885, 22.204], [7.902, 3.296, 21.72], [7.789, 2.236, 18.072], [9.652, 5.696, 23.736], [0.904, 6.02, 21.921], [9.557, 2.034, 20.087], [0.903, 8.546, 21.734], [6.032, 1.243, 18.294], [0.902, 9.802, 23.316], [6.153, 7.138, 22.214], [6.151, 3.254, 23.674], [2.549, 6.08, 17.639], [6.3, 4.686, 19.496], [4.318, 8.001, 14.586], [4.404, 6.021, 21.917], [2.652, 8.508, 23.688], [0.185, 5.968, 14.456], [6.428, 5.352, 12.985], [4.281, 5.972, 13.234], [6.698, 3.13, 15.725], [8.614, 1.996, 11.396], [5.076, 7.464, 11.838], [2.162, 6.758, 14.051], [5.336, 2.242, 13.242], [9.806, 9.756, 19.322], [8.426, 5.054, 14.8], [9.256, 10.361, 16.448], [8.571, 10.278, 11.99], [9.292, 2.924, 15.912], [1.005, 3.307, 16.3], [6.379, 5.724, 10.692], [8.669, 1.116, 14.581], [4.288, 5.891, 18.661], [1.344, 9.108, 19.603]]}, "structure_after_r2SCAN": {"cell_angstrom": [10.5, 10.5, 29.0], "elements": "Si O O O O O Si Si Si O O Si O O O O Si O Si O O Si Si O O O Si O O Si O O Si Si O Si O Si O O Si Si Si O O O O O Si O O O O O O O O O Si O O O Si O Si O Si O O O Si O Hf Hf Hf O O O O O O O O O O O O Hf Hf Hf O O Hf Hf Hf O Hf Hf O Hf Hf O O O O O Hf O O O Hf Hf O Hf O O O Hf O Hf O O O O O O O O Hf O O O O O O Hf Hf Hf O Hf O O O O Dy O Dy O Dy O O Dy O O O O O Dy Na Dy O Na", "tags": "111000101110100101011000000101000111100011001001010100101011011010010101222211222112211111121122212121211122111121112212211112222212212122211122111111111111111111", "positions_angstrom": [[9.77, 6.42, 11.094], [8.98, 5.588, 9.923], [5.387, 9.512, 10.205], [1.648, 9.165, 5.636], [3.771, 7.743, 5.258], [7.476, 1.032, 5.899], [8.197, 3.932, 15.996], [8.667, 5.42, 8.312], [7.757, 6.015, 13.659], [5.664, 5.599, 16.214], [7.196, 3.538, 10.375], [5.131, 8.196, 6.045], [10.236, 1.678, 13.02], [7.151, 5.95, 8.192], [3.136, 3.356, 7.201], [4.55, 0.208, 13.973], [9.757, 3.975, 6.29], [9.791, 8.021, 10.799], [4.71, 3.02, 7.173], [4.869, 2.398, 11.232], [1.872, 4.372, 9.333], [0.182, 9.459, 6.252], [2.316, 7.725, 5.954], [6.136, 0.165, 7.921], [9.752, 8.157, 5.915], [8.655, 4.036, 7.478], [6.038, 0.501, 6.362], [1.192, 3.183, 11.501], [9.465, 2.635, 5.484], [1.856, 4.599, 10.954], [4.958, 1.707, 6.235], [1.26, 6.576, 5.535], [10.224, 6.617, 6.1], [4.37, 8.535, 11.018], [7.544, 7.419, 14.373], [5.956, 2.568, 10.085], [9.088, 6.147, 12.576], [5.891, 5.716, 7.203], [1.317, 1.88, 8.503], [0.708, 3.971, 7.007], [6.569, 10.209, 9.4], [2.817, 7.942, 14.877], [0.189, 0.71, 8.662], [9.818, 6.382, 7.671], [2.265, 9.402, 14.342], [0.458, 9.828, 7.828], [9.933, 0.17, 5.536], [6.875, 1.148, 10.09], [9.016, 1.282, 6.252], [3.219, 5.014, 11.61], [6.062, 6.858, 6.029], [10.203, 0.244, 10.132], [9.345, 1.273, 7.873], [4.539, 5.926, 8.095], [3.478, 7.779, 9.864], [2.402, 7.455, 7.564], [3.375, 9.495, 11.905], [9.585, 5.311, 5.362], [1.176, 2.4, 12.942], [4.475, 3.775, 14.148], [4.741, 8.423, 7.616], [2.354, 1.252, 13.046], [3.119, 10.32, 13.287], [5.104, 2.772, 8.718], [9.117, 9.504, 10.662], [5.697, 9.625, 5.539], [1.774, 3.389, 8.072], [0.737, 5.784, 11.278], [5.662, 4.224, 6.604], [7.281, 9.993, 14.963], [3.788, 7.325, 8.371], [7.966, 9.367, 9.482], [4.544, 4.457, 23.23], [8.044, 9.71, 23.248], [6.294, 1.793, 22.133], [8.044, 0.678, 21.856], [4.867, 2.803, 17.84], [7.517, 2.05, 13.079], [6.296, 8.415, 23.617], [4.545, 3.204, 21.645], [8.048, 8.459, 21.662], [0.612, 5.268, 16.647], [3.036, 4.382, 16.347], [6.292, 5.604, 23.662], [6.291, 0.358, 23.669], [1.362, 6.868, 18.721], [9.955, 4.36, 19.292], [6.397, 6.311, 18.004], [5.525, 9.359, 15.51], [8.458, 8.444, 15.921], [7.497, 10.196, 18.67], [4.544, 0.677, 21.848], [10.091, 6.126, 18.32], [8.254, 8.529, 19.596], [4.544, 9.711, 23.245], [1.044, 0.678, 21.848], [1.044, 4.458, 23.235], [1.115, 2.915, 19.59], [4.546, 8.457, 21.661], [4.962, 3.866, 16.035], [8.042, 4.457, 23.233], [9.58, 7.034, 20.07], [2.794, 0.361, 23.666], [1.25, 3.525, 14.106], [5.07, 0.158, 16.901], [2.726, 7.676, 16.46], [2.796, 7.047, 22.142], [9.79, 3.165, 23.608], [0.758, 1.804, 17.908], [2.405, 4.303, 18.942], [4.435, 3.747, 19.54], [9.497, 0.687, 18.188], [9.797, 8.417, 23.618], [8.104, 3.467, 19.522], [6.58, 7.358, 19.753], [6.163, 2.028, 20.014], [8.045, 5.932, 21.85], [9.793, 1.796, 22.137], [6.4, 8.082, 16.794], [9.796, 7.048, 22.143], [2.796, 5.606, 23.663], [10.1, 7.596, 15.339], [8.587, 7.44, 17.774], [8.114, 4.826, 17.395], [2.896, 2.099, 20.048], [2.795, 3.166, 23.6], [1.039, 3.205, 21.651], [9.795, 0.36, 23.67], [2.794, 1.794, 22.131], [8.044, 3.205, 21.648], [7.928, 2.15, 17.991], [9.794, 5.606, 23.663], [1.046, 5.93, 21.849], [9.691, 1.938, 20.013], [1.044, 8.456, 21.661], [6.183, 1.138, 18.221], [1.044, 9.712, 23.244], [6.295, 7.048, 22.141], [6.293, 3.163, 23.602], [2.693, 5.979, 17.562], [6.445, 4.579, 19.435], [4.412, 7.931, 14.513], [4.545, 5.93, 21.844], [2.794, 8.418, 23.615], [0.294, 5.868, 14.418], [6.53, 5.328, 12.953], [4.374, 5.899, 13.209], [6.871, 3.026, 15.659], [8.65, 1.952, 11.364], [5.142, 7.387, 11.779], [2.254, 6.686, 14.02], [5.412, 2.131, 13.204], [9.959, 9.66, 19.248], [8.528, 5.002, 14.754], [9.399, 10.311, 16.38], [8.563, 10.237, 11.942], [9.459, 2.9, 15.863], [1.193, 3.206, 16.249], [6.458, 5.689, 10.688], [8.74, 1.13, 14.583], [4.433, 5.786, 18.587], [1.5, 8.996, 19.507]]}, "notes_on_the_results": {"known_limit": "Where our DFT code holds a lanthanide's 4f shell in the core, it uses pslibrary's PAW files with an added f projector. That projector was set by agreement with VASP, so a repeat in VASP isn't wholly independent. "}, "run_times": ["melt and quench of 2 cells with the learned potential PET-MAD, 64 runs (162 atoms): 2,286 to 7,151 s each on 4 vCPUs (AMD EPYC, Intel Xeon).", "r²SCAN relaxation in our DFT code, 127 runs (162 atoms): 120 to 1,140 s each on 16 vCPUs (AMD EPYC, Intel Xeon).", "HSE06 single point in our DFT code, 4 runs (162 atoms): 818 to 1,476 s each on 16 vCPUs (Intel Xeon)."]}